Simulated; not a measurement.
{"material": "amorphous SiO₂/largely crystalline HfO₂ with an oxide layer of 50% Ca and 50% Ce, at 10.9×10¹⁴ cations/cm²", "family": "thinner and thicker dipole layers between amorphous silica and largely crystalline hafnia", "design": {"dopant": "Ca", "codopant": "Ce", "share": 50, "cations": 12}, "added_cations_1e14_per_cm2": {"Ca": 5.44, "Ce": 5.44}, "method": "Learned potentials made this structure. NEP89 quenched the two films, and PET-MAD relaxed them, and then, with every mass set to 25 u, melted the middle of the stack at 5000 K, held it at 3200 K for 4.5 ps, cooled it to 1400 K in 9 ps and then to 100 K, and relaxed it. r²SCAN at 500 eV (PAW, Γ point, dipole correction) then relaxed it for up to 12 steps, towards 0.12 eV/Å. Atoms tagged 0 stayed where the potentials put them, and those tagged 2 moved as one body. The undoped stacks' and crystalline oxides' values were calculated beforehand in the DFT code, with the same PAW files. A threshold shift is the vacuum step of a blank, which is the same stack with a layer of HfO₂, less this stack's. The blank's layer has as many cations as this one. What HSE06 adds to the blank is taken from a blank with eight. No cell was tested for whether bonds still join the silica to the hafnia.", "check_against_measurements": "At this dose the method failed its check. With La, Al and Y, mean shifts from the blank were 0.37 V off, where predicting no shift gives 0.29, though the three came out in the measured order. From the stack with no layer, which wasn't the check's zero, they were 0.20 V off. The measured values were interpolated or scaled from other doses, and the other elements and quantities are unchecked at this one. No measured shift was compared for Ca. No measured shift was compared for Ce.", "limits": "There is no silicon channel, gate metal or fixed charge, and the layer was put at the interface by hand. The potentials have no explicit long-range electrostatics. PET-MAD's energies favour large dipoles more than r²SCAN's do, so it probably exaggerates differences between layers. The slab's free faces can set its gap. The melt's height is fixed by an assumed volume for each oxide, which the added thickness mostly repeats.", "note": "This is one small glass. Its step scatters from glass to glass by 0.6 to 1.2 V, depending on the layer, so only the mean of many is a prediction. A state's shares are as the DFT code divides it among the atoms, and another division would give other shares.", "zero_of_the_shifts": "The blank only adds HfO₂ to HfO₂, which should shift nothing, yet its vacuum step lies 0.41 ± 0.05 V from that of the stack with no layer, for an unknown cause. So the zero of these shifts is unsure by about that much, and those from the blank were mostly more negative than the measured ones.", "threshold_shift_of_all_cells_V": {"mean": -0.842, "standard_error": 0.06, "cells": 122, "mean_from_the_stack_with_no_layer": -0.416}, "r2SCAN": {"vacuum_step_hafnia_less_silica_eV": -0.265, "slab_gap_eV": 1.334, "highest_filled_state_shares": {"O": 0.92, "Si": 0.03, "Hf": 0.0, "Ca": 0.01, "Ce": 0.02}, "lowest_empty_state_shares": {"O": 0.05, "Si": 0.0, "Hf": 0.0, "Ca": 0.0, "Ce": 0.95}, "threshold_shift_V": -0.987, "largest_force_left_eV_per_angstrom": 0.602, "dopants": {"Ca": {"effective_coordination_number": 4.85, "oxygen_bond_angstrom": 2.356, "share_of_its_oxygens_on_Si": 0.53, "share_of_its_oxygens_on_Hf": 0.37}, "Ce": {"effective_coordination_number": 4.35, "oxygen_bond_angstrom": 2.184, "share_of_its_oxygens_on_Si": 0.41, "share_of_its_oxygens_on_Hf": 0.48}}, "Si_O_Si_bridges": 39, "oxygens_on_one_Si": 18, "O_O_bonds": 0}, "structure_from_the_learned_potentials": {"cell_angstrom": [10.5, 10.5, 30.0], "elements": "O O O O Si O O Si Si Si O O Si O O O O Si Si O O O O O Si Si O Si O O O O O Si Si Si O Si Si Si Si O O O O O O Si O O O O O O O O O O Si Si Si O O Si O O Si O O O Si O O O Hf O O Hf O O O Hf O O Hf O Hf Hf O O O O Hf Hf Hf O O O Hf Hf O O O O O O O Hf Hf Hf Hf O O Hf Hf O O O O Hf O O Hf Hf O Hf O Hf O O O Hf O O O O O O Hf O O O O O O O Ca O O O O O O O Ca O O Ca Ca O O Ce Ce Ce O O Ce O O O Ca Ce Ca Ce", "tags": "010010111110011101101110100110101000000001110010011010100001000001101110212112121222212221121112211222222211111112221111121121121212121222221211111111111111111111111111111111", "positions_angstrom": [[6.782, 2.084, 7.258], [9.016, 8.462, 10.653], [2.41, 1.189, 8.056], [6.141, 0.869, 5.019], [7.317, 2.736, 15.965], [6.708, 7.78, 6.287], [5.866, 5.515, 11.648], [0.138, 0.797, 11.18], [10.371, 5.25, 9.579], [5.485, 6.771, 10.767], [6.232, 8.446, 13.372], [4.824, 8.987, 5.14], [7.979, 6.825, 6.705], [6.042, 10.236, 11.526], [4.619, 6.279, 9.469], [8.93, 5.909, 9.997], [10.348, 5.186, 7.94], [2.562, 0.448, 9.478], [8.312, 7.386, 9.662], [9.706, 1.882, 7.661], [0.327, 9.823, 11.8], [8.092, 5.974, 14.328], [10.352, 3.773, 10.373], [5.014, 4.557, 7.456], [5.33, 1.037, 10.898], [10.426, 5.354, 6.325], [1.465, 5.712, 5.873], [9.66, 3.446, 11.906], [2.106, 9.382, 9.16], [2.702, 5.34, 8.151], [1.186, 5.903, 10.223], [10.083, 3.88, 5.768], [0.048, 4.316, 12.961], [9.359, 0.531, 8.495], [7.016, 2.098, 5.646], [4.957, 0.007, 5.747], [5.346, 5.989, 5.197], [6.513, 0.741, 8.115], [1.21, 9.049, 7.779], [5.143, 7.518, 5.807], [9.977, 2.309, 6.114], [6.758, 7.456, 10.013], [10.327, 1.936, 12.279], [6.452, 3.392, 17.276], [9.336, 6.486, 5.83], [7.905, 10.429, 8.134], [3.962, 0.458, 10.196], [2.366, 6.455, 7.024], [0.948, 1.643, 5.78], [6.227, 1.391, 9.552], [3.988, 3.733, 9.824], [7.331, 5.355, 6.894], [1.551, 1.22, 10.489], [8.602, 1.874, 5.306], [7.343, 1.117, 16.354], [1.222, 7.476, 7.569], [6.362, 3.542, 5.245], [3.753, 7.246, 6.67], [2.174, 0.802, 6.46], [3.12, 6.404, 13.947], [5.979, 4.816, 6.175], [10.334, 9.829, 8.054], [5.356, 10.391, 7.344], [4.13, 4.898, 8.772], [1.809, 9.721, 6.431], [2.588, 7.933, 13.912], [5.177, 9.221, 12.452], [3.577, 0.885, 5.639], [9.472, 0.85, 10.061], [2.809, 3.131, 12.946], [9.741, 8.604, 12.14], [8.545, 7.534, 8.025], [7.709, 5.426, 23.155], [9.487, 6.34, 21.323], [2.457, 6.546, 23.452], [2.374, 6.413, 21.355], [3.576, 4.474, 17.33], [9.459, 1.294, 23.453], [9.4, 1.353, 21.376], [7.707, 7.953, 22.963], [8.703, 5.714, 18.503], [4.207, 3.962, 24.552], [4.199, 2.705, 22.968], [5.957, 7.918, 24.914], [2.457, 1.297, 23.453], [3.421, 8.381, 19.675], [5.959, 6.544, 23.446], [4.206, 9.211, 24.55], [2.46, 5.112, 24.981], [8.116, 8.136, 16.364], [2.655, 7.48, 17.248], [0.704, 7.952, 22.965], [4.45, 8.495, 17.83], [0.749, 1.93, 20.618], [3.902, 2.871, 20.894], [5.96, 5.11, 24.975], [0.705, 2.703, 22.97], [5.889, 9.667, 18.61], [7.786, 6.348, 20.256], [5.958, 1.295, 23.451], [9.458, 2.667, 24.923], [2.455, 7.919, 24.921], [5.957, 10.359, 24.978], [2.458, 10.361, 24.979], [4.207, 0.18, 23.159], [7.707, 2.702, 22.967], [9.864, 3.734, 20.344], [2.658, 2.562, 17.436], [7.88, 2.78, 20.814], [0.78, 5.431, 20.558], [4.197, 6.833, 20.626], [1.19, 3.622, 16.486], [5.258, 6.609, 18.599], [0.707, 9.208, 24.55], [7.708, 9.207, 24.548], [9.458, 10.357, 24.98], [0.501, 7.546, 19.441], [0.809, 10.358, 20.029], [6.062, 6.769, 21.318], [9.396, 7.577, 17.824], [1.969, 5.598, 14.808], [7.708, 0.178, 23.161], [1.92, 5.706, 16.847], [5.278, 4.557, 18.464], [9.457, 7.916, 24.918], [1.571, 9.132, 18.698], [1.983, 3.722, 20.799], [7.709, 3.961, 24.548], [5.963, 1.945, 21.081], [9.456, 5.11, 24.977], [4.311, 4.793, 20.241], [0.708, 3.959, 24.554], [4.302, 2.496, 18.869], [5.956, 2.67, 24.919], [2.982, 5.855, 12.394], [0.708, 0.176, 23.16], [0.71, 5.425, 23.161], [2.456, 2.669, 24.925], [9.46, 6.544, 23.448], [4.199, 7.955, 22.965], [2.607, 1.376, 21.332], [4.207, 5.428, 23.16], [8.12, 1.926, 19.041], [4.964, 8.67, 15.921], [6.962, 4.422, 19.986], [1.076, 5.099, 18.64], [2.172, 7.751, 11.385], [4.011, 10.056, 13.168], [1.021, 2.149, 18.616], [4.591, 8.012, 11.43], [5.32, 2.357, 11.734], [4.596, 6.049, 14.52], [8.119, 3.477, 11.839], [10.446, 6.279, 16.474], [9.884, 8.943, 21.043], [9.04, 8.795, 13.56], [0.152, 7.278, 12.335], [5.207, 3.966, 13.346], [6.579, 3.722, 10.418], [3.083, 10.073, 17.585], [3.075, 1.698, 15.772], [2.245, 4.047, 11.359], [2.852, 9.94, 15.093], [10.046, 6.255, 14.216], [1.005, 0.186, 14.783], [6.65, 3.154, 14.631], [9.848, 3.775, 17.926], [8.892, 3.212, 16.13], [8.282, 8.111, 19.486], [0.07, 9.178, 17.32], [1.228, 2.538, 14.445], [6.506, 7.321, 15.056], [9.279, 10.032, 15.517], [6.304, 1.086, 18.338]]}, "structure_after_r2SCAN": {"cell_angstrom": [10.5, 10.5, 30.0], "elements": "O O O O Si O O Si Si Si O O Si O O O O Si Si O O O O O Si Si O Si O O O O O Si Si Si O Si Si Si Si O O O O O O Si O O O O O O O O O O Si Si Si O O Si O O Si O O O Si O O O Hf O O Hf O O O Hf O O Hf O Hf Hf O O O O Hf Hf Hf O O O Hf Hf O O O O O O O Hf Hf Hf Hf O O Hf Hf O O O O Hf O O Hf Hf O Hf O Hf O O O Hf O O O O O O Hf O O O O O O O Ca O O O O O O O Ca O O Ca Ca O O Ce Ce Ce O O Ce O O O Ca Ce Ca Ce", "tags": "010010111110011101101110100110101000000001110010011010100001000001101110212112121222212221121112211222222211111112221111121121121212121222221211111111111111111111111111111111", "positions_angstrom": [[6.782, 2.084, 7.258], [9.066, 8.362, 10.704], [2.41, 1.189, 8.056], [6.141, 0.869, 5.019], [7.248, 1.429, 15.962], [6.708, 7.78, 6.287], [6.125, 5.429, 11.532], [-0.019, 0.704, 11.215], [10.399, 5.101, 9.579], [5.615, 6.684, 10.728], [6.248, 8.426, 13.459], [4.824, 8.987, 5.14], [7.979, 6.825, 6.705], [5.816, 10.224, 11.657], [4.599, 6.243, 9.524], [9.011, 5.875, 9.993], [10.348, 5.186, 7.94], [2.498, 0.398, 9.472], [8.378, 7.338, 9.658], [9.706, 1.882, 7.661], [0.089, 9.849, 12.04], [8.154, 5.393, 14.146], [10.162, 3.593, 10.243], [5.014, 4.557, 7.456], [5.26, 1.039, 10.946], [10.426, 5.354, 6.325], [1.465, 5.712, 5.873], [9.613, 3.378, 11.821], [2.15, 9.339, 9.119], [2.702, 5.34, 8.151], [1.277, 5.536, 10.262], [10.083, 3.88, 5.768], [-0.002, 4.345, 12.762], [9.359, 0.531, 8.495], [7.016, 2.098, 5.646], [4.957, 0.007, 5.747], [5.346, 5.989, 5.197], [6.513, 0.741, 8.115], [1.21, 9.049, 7.779], [5.143, 7.518, 5.807], [9.977, 2.309, 6.114], [6.803, 7.441, 9.928], [10.269, 1.903, 12.267], [6.503, 2.26, 17.216], [9.336, 6.486, 5.83], [7.905, 10.429, 8.134], [3.841, 0.606, 10.265], [2.366, 6.455, 7.024], [0.948, 1.643, 5.78], [6.191, 1.292, 9.583], [4.055, 3.65, 9.729], [7.331, 5.355, 6.894], [1.372, 1.058, 10.435], [8.602, 1.874, 5.306], [6.94, -0.153, 16.337], [1.222, 7.476, 7.569], [6.362, 3.542, 5.245], [3.753, 7.246, 6.67], [2.174, 0.802, 6.46], [3.37, 5.559, 13.999], [5.979, 4.816, 6.175], [10.334, 9.829, 8.054], [5.356, 10.391, 7.344], [4.13, 4.898, 8.772], [1.809, 9.721, 6.431], [2.661, 7.026, 14.134], [5.105, 9.059, 12.538], [3.577, 0.885, 5.639], [9.344, 0.786, 10.077], [2.583, 2.353, 12.791], [9.804, 8.408, 12.196], [8.545, 7.534, 8.025], [7.719, 4.088, 23.085], [9.456, 5.064, 21.217], [2.467, 5.207, 23.381], [2.37, 5.15, 21.29], [3.563, 3.422, 17.364], [9.469, -0.044, 23.383], [9.388, 0.1, 21.304], [7.717, 6.614, 22.893], [8.737, 4.603, 18.323], [4.217, 2.624, 24.481], [4.209, 1.367, 22.898], [5.967, 6.58, 24.844], [2.467, -0.042, 23.383], [3.464, 7.153, 19.706], [5.969, 5.206, 23.376], [4.216, 7.873, 24.479], [2.47, 3.773, 24.911], [8.293, 7.3, 16.332], [2.757, 6.296, 17.311], [0.714, 6.614, 22.895], [4.53, 7.241, 17.885], [0.741, 0.709, 20.591], [3.892, 1.672, 20.854], [5.97, 3.772, 24.905], [0.715, 1.364, 22.9], [5.881, 8.422, 18.801], [7.775, 5.162, 20.104], [5.968, -0.044, 23.381], [9.468, 1.329, 24.853], [2.465, 6.58, 24.851], [5.967, 9.02, 24.908], [2.468, 9.022, 24.909], [4.217, -1.159, 23.089], [7.717, 1.364, 22.897], [9.837, 2.48, 20.236], [2.598, 1.58, 17.467], [7.869, 1.51, 20.743], [0.766, 4.219, 20.466], [4.219, 5.618, 20.681], [1.126, 2.578, 16.404], [5.4, 5.425, 18.626], [0.717, 7.869, 24.48], [7.718, 7.868, 24.478], [9.468, 9.019, 24.91], [0.531, 6.366, 19.392], [0.826, 9.167, 20.045], [6.115, 5.47, 21.279], [9.502, 6.502, 17.807], [2.348, 4.571, 14.808], [7.718, -1.161, 23.091], [1.904, 4.612, 16.768], [5.306, 3.387, 18.457], [9.467, 6.577, 24.847], [1.672, 7.963, 18.762], [1.963, 2.501, 20.688], [7.719, 2.622, 24.478], [5.934, 0.711, 20.945], [9.467, 3.771, 24.907], [4.347, 3.595, 20.23], [0.718, 2.621, 24.484], [4.262, 1.35, 18.816], [5.966, 1.332, 24.849], [3.215, 5.228, 12.384], [0.718, -1.162, 23.09], [0.72, 4.086, 23.091], [2.466, 1.331, 24.855], [9.47, 5.205, 23.378], [4.209, 6.616, 22.895], [2.62, 0.151, 21.259], [4.217, 4.09, 23.09], [8.021, 0.639, 18.989], [5.045, 7.746, 16.034], [7.023, 3.19, 19.859], [0.98, 3.914, 18.526], [2.41, 7.165, 11.459], [3.747, 9.512, 13.258], [0.958, 0.982, 18.524], [4.696, 7.826, 11.476], [5.32, 2.407, 11.717], [4.939, 5.411, 14.422], [8.052, 3.347, 11.819], [10.568, 5.423, 16.262], [9.893, 7.733, 21.056], [9.05, 8.178, 13.629], [0.392, 7.225, 12.266], [6.314, 3.737, 13.337], [6.56, 3.624, 10.238], [3.177, 8.914, 17.659], [3.077, 0.676, 15.858], [2.366, 3.526, 11.361], [2.886, 8.995, 15.298], [10.129, 6.02, 14.126], [0.97, -0.741, 14.924], [6.844, 2.017, 14.585], [9.76, 2.518, 17.898], [8.907, 1.442, 16.222], [8.346, 6.955, 19.434], [0.212, 8.115, 17.368], [1.356, 1.484, 14.435], [6.689, 6.957, 14.846], [9.407, 9.382, 15.86], [6.115, -0.157, 18.388]]}, "run_times": ["melt and quench of 2 cells with the learned potential PET-MAD, 64 runs (174 atoms): 2,897 to 6,172 s each on 4 vCPUs (AMD EPYC, Intel Xeon).", "r²SCAN relaxation, 128 runs (174 atoms): 492 to 6,508 s each on 16 vCPUs (AMD EPYC, Intel Xeon).", "HSE06 single point, 3 runs (174 atoms): 1,021 to 1,399 s each on 16 vCPUs (Intel Xeon)."]}